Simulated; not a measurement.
{"formula": "HfNb2Zn6", "space_group": "R-3m", "property": "relaxed structure and formation energy", "method": {"name": "r²SCAN", "program": "dft", "known_error": "On alloys and other crystals with few anions or none in our tests, it missed measured formation enthalpies by 0.05 eV per atom and volumes by 1.5% on average. Its competing phases and elements may have used any of our builds. Put on one zero, their energies agreed within 0.13 meV per atom in nine of ten, but about one magnetic run in fifty ended in another state."}, "notes": ["A learned potential took the relaxation's first steps, and DFT finished it. No distortion of lower symmetry was looked for, except any that an order of spins or orbitals brings, so the crystal may be unstable against one.", "The values with spin–orbit coupling rest on a further run, with no atom moved. All the others leave it out.", "The hull is built from a list of measured and predicted phases of these elements, in the same method. Most of those were relaxed by a learned potential and then loosely by DFT, which in a few left the potential's cell as it was.", "In our tests the cohesive energies of 22 transition metals missed by 0.4 eV per atom on average, and a compound carries its elements' errors in proportion.", "The states at the Fermi level are averaged over about 0.1 eV.", "The formation energy is relative to hcp Hf, bcc Nb and hcp Zn.", "Our list of phases has no other structure of this formula, so none was compared."], "structure": {"cell": {"a": 7.34, "c": 9.041}, "sites": [["Hf", "3a", 0, 0, 0], ["Nb", "6c", 0, 0, 0.3388], ["Zn", "18g", 0.333, 0, 0.5]], "relaxed_in": "r²SCAN", "before_relaxation": {"source": "a calculated one from the Alexandria database", "space_group": "R-3m", "cell": {"a": 7.428, "c": 9.083}, "sites": [["Hf", "3a", 0, 0, 0], ["Nb", "6c", 0, 0, 0.3385], ["Zn", "18g", 0.3329, 0, 0.5]]}}, "values": {"formation_energy_eV_per_atom": -0.155, "energy_above_hull_meV_per_atom": 96, "cohesive_energy_eV_per_atom": 3.27, "band_gap_eV": 0.0, "states_at_fermi_level_per_eV_per_atom": 0.35, "unenhanced_sommerfeld_coefficient_mJ_per_K2_per_mol_of_atoms": 0.83, "density_g_per_cm3": 8.94, "volume_Å3_per_atom": 15.62, "magnetic_order": "none", "formation_energy_with_spin_orbit_eV_per_atom": -0.155, "band_gap_with_spin_orbit_eV": 0.0, "states_at_fermi_level_with_spin_orbit_per_eV_per_atom": 0.36, "dimensions_of_bonding": 3, "is_polar": false, "nearest_neighbours_Å": {"Zn–Zn": 2.44, "Nb–Zn": 2.85, "Hf–Zn": 2.87}, "neighbours": {"Hf": "12 Zn at 2.87 Å and 2 Nb at 3.06 Å", "Nb": "12 Zn (6 at 2.85 and 6 at 2.90 Å), 1 Nb at 2.91 Å and 1 Hf at 3.06 Å", "Zn": "5 Zn (2 at 2.44, 1 at 2.45 and 2 at 3.01 Å), 4 Nb (2 at 2.85 and 2 at 2.90 Å) and 2 Hf at 2.87 Å"}, "lowest_mixture_of_other_formulas": [{"formula": "NbZn2", "space_group": "P6_3/mmc", "share_of_atoms": 0.667, "formation_energy_eV_per_atom": -0.232, "structure_is_from": "the Materials Project"}, {"formula": "HfZn2", "space_group": "Fd-3m", "share_of_atoms": 0.333, "formation_energy_eV_per_atom": -0.288, "structure_is_from": "the Materials Project"}], "energy_above_that_mixture_meV_per_atom": 96}, "notes_on_the_results": {"notes": ["No lower state came from starting with parallel or opposed spins."]}, "run_times": {"relaxation_and_ground_state": ["The learned potential PET-MAD, first guess at the structure, which DFT may not use (9 atoms): 10 s on 4 vCPUs (AMD EPYC).", "r²SCAN single point, 7 runs (9 atoms): from 11 s (80 k-points, spin-polarised) to 31 s (256 k-points, spin-polarised, light settings) on 4 vCPUs (Intel Xeon), summing to 2.2 min.", "r²SCAN single point, 4 runs (18 atoms, 128 k-points, spin-polarised, light settings): 9 to 42 s each on 16 vCPUs, summing to 76 s.", "r²SCAN relaxation (9 atoms, 250 k-points, 4 steps): 17 s on 4 vCPUs (Intel Xeon).", "r²SCAN relaxation (9 atoms, 686 k-points, 4 steps): 9 s on 16 vCPUs (AMD EPYC).", "r²SCAN single point with band energies (9 atoms, 500 k-points, bands at 182 k-points): 8 s on 16 vCPUs (AMD EPYC).", "r²SCAN single point with density of states (9 atoms, 128 k-points, 1,024-point k-mesh for the density of states): 23 s on 4 vCPUs (Intel Xeon).", "r²SCAN+SOC single point with density of states (9 atoms, 128 k-points, 1,024-point k-mesh for the density of states): 18 s on 16 vCPUs (AMD EPYC).", "Together these used 42 vCPU-minutes."]}}